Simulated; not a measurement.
{"formula": "C14H9LaN2O10", "space_group": "P-1", "property": "Bader charges", "method": {"name": "r²SCAN+rVV10, with Bader's analysis of the density", "program": "our DFT code", "known_error": "In our tests on over 100 crystals, our DFT code's and VASP's mean charges of an element differed by 0.01 e in the median, and by about 0.3 e at most, in perchlorates, where our DFT code's match a calculation with all the electrons."}, "notes": ["Sites are numbered by element in the order of the structure's list, and are given only where an element's atoms differ by 0.05 e or more.", "A Bader charge is not an oxidation state: in a salt it's usually smaller, and in an alloy it also counts how the atoms share the space.", "Our own script averages the atoms' charges, and gives any maximum of the density on a bond between two like atoms of a non-metal or metalloid to those atoms.", "The remaining notes are on the crystal's structure and ground state.", "The gap in r²SCAN+rVV10 is typically 20 to 30% too narrow, by our tests."], "structure": {"cell": {"a": 6.971, "b": 9.957, "c": 11, "alpha": 71.28, "beta": 76.82, "gamma": 78.05}, "sites": [["N", "2i", 0.0573, 0.3073, 0.2428], ["N", "2i", 0.2684, 0.2601, 0.0254], ["H", "2i", 0.1341, 0.6515, 0.1008], ["H", "2i", 0.1894, 0.8982, 0.9295], ["H", "2i", 0.1791, 0.5466, 0.5198], ["H", "2i", 0.2691, 0.8334, 0.8122], ["H", "2i", 0.2695, 0.0321, 0.4818], ["H", "2i", 0.2945, 0.6132, 0.9305], ["H", "2i", 0.3359, 0.3678, 0.4753], ["H", "2i", 0.3982, 0.1493, 0.3794], ["H", "2i", 0.4729, 0.6984, 0.28], ["La", "2i", 0.152, 0.0276, 0.2324], ["C", "2i", 0.0289, 0.427, 0.7072], ["C", "2i", 0.0495, 0.6776, 0.6444], ["C", "2i", 0.0847, 0.5575, 0.1749], ["C", "2i", 0.0854, 0.2809, 0.6821], ["C", "2i", 0.0931, 0.5485, 0.6142], ["C", "2i", 0.127, 0.422, 0.1539], ["C", "2i", 0.1274, 0.8101, 0.5506], ["C", "2i", 0.2448, 0.3948, 0.032], ["C", "2i", 0.3206, 0.5035, 0.9269], ["C", "2i", 0.3646, 0.2305, 0.9153], ["C", "2i", 0.3664, 0.0806, 0.9113], ["C", "2i", 0.4254, 0.471, 0.8139], ["C", "2i", 0.4503, 0.3312, 0.8072], ["C", "2i", 0.499, 0.4094, 0.2979], ["O", "2i", -0.0017, 0.8196, 0.2348], ["O", "2i", 0.1201, 0.9115, 0.5987], ["O", "2i", 0.1529, 0.845, 0.8781], ["O", "2i", 0.1927, 0.8108, 0.4352], ["O", "2i", 0.2117, 0.2689, 0.5833], ["O", "2i", 0.25, 0.0057, 1.0013], ["O", "2i", 0.3232, 0.0728, 0.39], ["O", "2i", 0.4042, 0.4472, 0.401], ["O", "2i", 0.4715, 0.7129, 0.7116], ["O", "2i", 0.4797, 0.0392, 0.8208]], "relaxed_in": "r²SCAN+rVV10", "starting_structure": "a measured one from the Crystallography Open Database"}, "values": {"mean_charges_e": {"N": -1.31, "H": 0.42, "La": 2.32, "C": 0.65, "O": -1.26}, "charges_of_unlike_sites_e": {"H1": 0.12, "H2": 0.64, "H3": 0.14, "H4": 0.62, "H5": 0.64, "H6": 0.14, "H7": 0.67, "H8": 0.64, "H9": 0.15, "C1": -0.01, "C2": 0.56, "C3": -0.04, "C4": 1.78, "C5": -0.02, "C6": 0.55, "C7": 1.77, "C8": 0.56, "C9": -0.03, "C10": 0.56, "C11": 1.76, "C12": -0.01, "C13": -0.01, "C14": 1.71}, "mean_basin_volumes_Å3": {"N": 13.2, "H": 3.3, "La": 18.0, "C": 7.8, "O": 16.3}}, "ground_state": {"method": "r²SCAN+rVV10", "program": "our DFT code", "energy_above_hull_meV_per_atom": 161, "magnetic_order": "none"}, "run_times": {"this_property": ["Our DFT code, r²SCAN+rVV10 single point with Bader charges (72 atoms, 60 k-points): 59 s on 16 vCPUs (AMD EPYC)."]}}